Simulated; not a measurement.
{"material": "amorphous B₀.₈Mg₀.₂O₁.₄ on 4H-SiC", "family": "amorphous insulators on GaN and silicon carbide", "design": {"channel": "4H-SiC", "host": "B", "guest": "Mg", "share": 0.2, "nitrogen": 0}, "what": "one cell of amorphous B₀.₈Mg₀.₂O₁.₄", "formula": "Mg11B44O77", "method": "Quenched from the melt with the learned potential PET-MAD, which also gave the vibrations, and relaxed with its cell in r²SCAN (our DFT code). The gap with vibrations is from one snapshot, so its difference from the gap at rest is noisy. A gap is at Γ. It passes over one filled level for every 20 anions, and up to as many empty ones that are spread over fewer than ten atoms. The optical permittivity is from r²SCAN in VASP.", "check_against_measurements": {"summary": "Barriers for holes were compared with 18 photoemission values from three groups, mostly of simple oxides on GaN. A change of insulator within one group's values was 0.63 eV off, against 1.03 eV for predicting no change, but among the metal oxides alone it was hardly better than predicting no change. Barriers for electrons failed the same check (1.6 eV off, no better than no change), and oxynitrides, the interface's own dipole and the other properties are unchecked.", "properties": {"barrier for holes": {"bar": "missed, with an error in a change of 0.63 eV, where 0.5 was allowed and predicting no change gives 1.03", "least_change_taken_as_resolved": "0.65 eV"}}, "failed": {"barrier for electrons": "an error in a change of 1.63 eV, against a bar of 0.50 and 1.60 for predicting no change"}}, "caveats": ["The hybrid's gaps of these glasses can miss those of real films by about 2 eV either way. Silica's is 9.9 eV against a measured 8.9 (Afanas'ev and Stesmans, 2000), and MgO's barriers on GaN are 2.3 eV for holes and 0.1 for electrons, against a measured 1.2 and 2.8 (Supardan and colleagues, 2019)."], "caution": "Some of these results are doubtful; see the notes after them.", "quench_ps": 14.4, "partly_crystallised": false, "density_g_cm3": 1.867, "optical_permittivity_zz": 2.113, "gap_ev": {"r2scan": 5.158, "hse06": 6.263, "dielectric_dependent_pbe0": 9.148, "dielectric_dependent_pbe0_with_vibrations": 8.639}, "cations": {"B": {"anions_around": 3.045, "median_bond_angstrom": 1.374}, "Mg": {"anions_around": 4.818, "median_bond_angstrom": 2.024}}, "largest_force_left_ev_angstrom": 0.498, "structure_from_learned_potential": {"lattice_angstrom": [[12.202, 0.0, 0.0], [0.0, 12.202, 0.0], [0.0, 0.0, 12.202]], "sites_fractional": [["Mg", 0.3099, 0.2825, 0.0679], ["O", 0.8563, 0.1163, 0.5919], ["B", 0.544, 0.5872, 0.4607], ["B", 0.1638, 0.0891, 0.7848], ["O", 0.3422, 0.0693, 0.2157], ["O", 0.9742, 0.9855, 0.0118], ["B", 0.8362, 0.4308, 0.7155], ["O", 0.3532, 0.0621, 0.5211], ["O", 0.3342, 0.7503, 0.0317], ["O", 0.1218, 0.8559, 0.5426], ["B", 0.6576, 0.6105, 0.9643], ["Mg", 0.4992, 0.0252, 0.0183], ["B", 0.0702, 0.8241, 0.4497], ["O", 0.0003, 0.1527, 0.184], ["O", 0.0467, 0.8543, 0.7941], ["O", 0.8648, 0.349, 0.7818], ["B", 0.3653, 0.9964, 0.4355], ["B", 0.5004, 0.2538, 0.9754], ["O", 0.5454, 0.3237, 0.6131], ["O", 0.5168, 0.5011, 0.5367], ["Mg", 0.8052, 0.7209, 0.1475], ["B", 0.0419, 0.1923, 0.483], ["B", 0.422, 0.8342, 0.6622], ["O", 0.4586, 0.9578, 0.3876], ["Mg", 0.8834, 0.1379, 0.2936], ["B", 0.6774, 0.1547, 0.3083], ["B", 0.5713, 0.1429, 0.8267], ["O", 0.4756, 0.8624, 0.9526], ["O", 0.6667, 0.6442, 0.8524], ["O", 0.7506, 0.7997, 0.2773], ["B", 0.8667, 0.9753, 0.0581], ["B", 0.5028, 0.4567, 0.9613], ["O", 0.8708, 0.8586, 0.0726], ["O", 0.7188, 0.2357, 0.6251], ["B", 0.5831, 0.7033, 0.6245], ["O", 0.3597, 0.2158, 0.758], ["O", 0.5682, 0.1546, 0.7113], ["O", 0.644, 0.9152, 0.3773], ["O", 0.0959, 0.5569, 0.1639], ["B", 0.2872, 0.2377, 0.8326], ["O", 0.2838, 0.5462, 0.388], ["O", 0.6685, 0.396, 0.4814], ["O", 0.1463, 0.6249, 0.4975], ["O", 0.9613, 0.5717, 0.5315], ["O", 0.0383, 0.0848, 0.5359], ["Mg", 0.5399, 0.8931, 0.8157], ["B", 0.1729, 0.4919, 0.1403], ["B", 0.3104, 0.9704, 0.1733], ["O", 0.2472, 0.4265, 0.1162], ["O", 0.0624, 0.047, 0.8171], ["B", 0.1974, 0.3294, 0.4704], ["B", 0.0277, 0.632, 0.4513], ["B", 0.2836, 0.1572, 0.2501], ["O", 0.9373, 0.2322, 0.9186], ["B", 0.3484, 0.3321, 0.3254], ["B", 0.2581, 0.7258, 0.9541], ["B", 0.6957, 0.0626, 0.1306], ["O", 0.5694, 0.0424, 0.8689], ["O", 0.8613, 0.4193, 0.6026], ["Mg", 0.3811, 0.0837, 0.6761], ["O", 0.8299, 0.473, 0.4219], ["Mg", 0.0469, 0.1467, 0.9825], ["O", 0.9571, 0.9706, 0.6714], ["O", 0.4355, 0.1757, 0.0187], ["O", 0.7065, 0.6625, 0.0434], ["B", 0.8891, 0.4949, 0.5198], ["B", 0.9509, 0.0557, 0.601], ["O", 0.341, 0.7842, 0.6149], ["O", 0.7061, 0.1537, 0.1983], ["O", 0.9252, 0.6416, 0.1992], ["B", 0.796, 0.1649, 0.6732], ["B", 0.7485, 0.9066, 0.3119], ["O", 0.9572, 0.2282, 0.4259], ["B", 0.388, 0.5219, 0.3588], ["B", 0.7184, 0.486, 0.4323], ["O", 0.9947, 0.7429, 0.4466], ["O", 0.1614, 0.6503, 0.7484], ["O", 0.5718, 0.2379, 0.8881], ["O", 0.4897, 0.3583, 0.0183], ["O", 0.0401, 0.575, 0.3474], ["O", 0.4197, 0.4856, 0.8902], ["O", 0.1659, 0.1909, 0.0878], ["Mg", 0.1927, 0.7282, 0.6176], ["O", 0.298, 0.3278, 0.9053], ["B", 0.5635, 0.9953, 0.3703], ["O", 0.748, 0.2087, 0.3709], ["B", 0.1083, 0.1685, 0.1831], ["B", 0.3938, 0.8445, 0.0206], ["O", 0.343, 0.2554, 0.2422], ["Mg", 0.8122, 0.2894, 0.4858], ["Mg", 0.6414, 0.746, 0.3784], ["O", 0.7931, 0.051, 0.0669], ["O", 0.2463, 0.4817, 0.8025], ["B", 0.7051, 0.6011, 0.7589], ["O", 0.6696, 0.6405, 0.658], ["O", 0.1591, 0.4316, 0.4897], ["B", 0.5743, 0.4075, 0.5442], ["B", 0.0226, 0.9565, 0.7603], ["O", 0.4691, 0.5979, 0.3723], ["B", 0.8764, 0.2484, 0.8339], ["B", 0.2089, 0.5882, 0.8208], ["B", 0.1959, 0.5333, 0.4558], ["O", 0.66, 0.5763, 0.4089], ["O", 0.1935, 0.1732, 0.855], ["O", 0.1753, 0.1548, 0.2784], ["O", 0.5558, 0.697, 0.5137], ["B", 0.1951, 0.9124, 0.3205], ["O", 0.6113, 0.9983, 0.122], ["O", 0.4334, 0.9361, 0.706], ["B", 0.323, 0.4335, 0.8663], ["O", 0.59, 0.5195, 0.9817], ["O", 0.1403, 0.2394, 0.5055], ["O", 0.0381, 0.7946, 0.9773], ["O", 0.8187, 0.1604, 0.78], ["O", 0.23, 0.622, 0.931], ["B", 0.1022, 0.8184, 0.8847], ["O", 0.2273, 0.9089, 0.2128], ["O", 0.4126, 0.4221, 0.3112], ["O", 0.2117, 0.813, 0.8948], ["B", 0.6083, 0.2402, 0.6514], ["O", 0.2622, 0.9557, 0.4001], ["O", 0.2959, 0.3101, 0.4208], ["B", 0.9719, 0.8695, 0.0191], ["O", 0.0965, 0.8721, 0.3479], ["Mg", 0.1921, 0.0003, 0.5504], ["O", 0.7815, 0.5186, 0.7561], ["O", 0.5845, 0.1017, 0.3477], ["B", 0.0107, 0.5966, 0.2421], ["O", 0.2182, 0.0488, 0.7002], ["O", 0.5291, 0.7761, 0.6898], ["O", 0.8173, 0.9881, 0.3011], ["O", 0.3703, 0.9384, 0.0847]]}, "structure_after_r2scan": {"lattice_angstrom": [[11.813, -0.247, -0.174], [-0.247, 11.125, -0.098], [-0.174, -0.098, 13.376]], "sites_fractional": [["Mg", 0.3252, 0.2706, 0.0585], ["O", 0.8525, 0.1879, 0.5901], ["B", 0.5515, 0.5609, 0.4889], ["B", 0.1593, 0.0743, 0.7724], ["O", 0.36, 0.0276, 0.1967], ["O", 0.9521, 0.0382, 0.0046], ["B", 0.8616, 0.5357, 0.7613], ["O", 0.3801, 0.046, 0.5478], ["O", 0.2279, 0.8098, 0.9597], ["O", 0.0856, 0.8522, 0.5267], ["B", 0.6521, 0.6544, 0.9693], ["Mg", 0.5229, 0.9915, 0.0131], ["B", 0.0462, 0.8447, 0.431], ["O", 0.014, 0.0905, 0.1779], ["O", 0.9272, 0.8621, 0.7855], ["O", 0.9252, 0.4656, 0.8195], ["B", 0.3785, 0.9974, 0.4573], ["B", 0.5162, 0.2341, 0.9714], ["O", 0.546, 0.2653, 0.6086], ["O", 0.5086, 0.4489, 0.5271], ["Mg", 0.8139, 0.7488, 0.1495], ["B", 0.0602, 0.1855, 0.4755], ["B", 0.3738, 0.822, 0.6763], ["O", 0.4663, 0.9561, 0.4043], ["Mg", 0.9021, 0.1272, 0.2956], ["B", 0.6818, 0.1473, 0.3193], ["B", 0.5841, 0.1061, 0.8371], ["O", 0.4319, 0.8428, 0.9647], ["O", 0.6214, 0.6952, 0.8657], ["O", 0.7479, 0.7814, 0.2831], ["B", 0.9204, 0.0418, 0.1137], ["B", 0.5172, 0.4638, 0.9648], ["O", 0.9071, 0.9033, 0.1128], ["O", 0.7214, 0.2755, 0.7015], ["B", 0.5312, 0.6726, 0.646], ["O", 0.3751, 0.2162, 0.7757], ["O", 0.5786, 0.1228, 0.7316], ["O", 0.6498, 0.8899, 0.3964], ["O", 0.0801, 0.5086, 0.1944], ["B", 0.2972, 0.2257, 0.8409], ["O", 0.3266, 0.5657, 0.3849], ["O", 0.6812, 0.3577, 0.5031], ["O", 0.1516, 0.6325, 0.4245], ["O", 0.9972, 0.6072, 0.524], ["O", 0.0338, 0.1076, 0.554], ["Mg", 0.5024, 0.8342, 0.8347], ["B", 0.1573, 0.4602, 0.1476], ["B", 0.3032, 0.9142, 0.1888], ["O", 0.2389, 0.4119, 0.1083], ["O", 0.0504, 0.0332, 0.7979], ["B", 0.2236, 0.3117, 0.4225], ["B", 0.0208, 0.63, 0.4148], ["B", 0.3092, 0.1289, 0.2216], ["O", 0.002, 0.2989, 0.9036], ["B", 0.371, 0.3234, 0.2906], ["B", 0.1949, 0.7453, 0.8753], ["B", 0.7094, 0.0594, 0.148], ["O", 0.5766, 0.9961, 0.8724], ["O", 0.8847, 0.5593, 0.6634], ["Mg", 0.3914, 0.0799, 0.6891], ["O", 0.8503, 0.4581, 0.5083], ["Mg", 0.0656, 0.1548, 0.9425], ["O", 0.9084, 0.0125, 0.667], ["O", 0.4456, 0.151, 0.0126], ["O", 0.7152, 0.7183, 0.0318], ["B", 0.916, 0.5446, 0.568], ["B", 0.9357, 0.101, 0.6029], ["O", 0.2917, 0.8102, 0.606], ["O", 0.6475, 0.1046, 0.2265], ["O", 0.9143, 0.6235, 0.1819], ["B", 0.8292, 0.2476, 0.6823], ["B", 0.7538, 0.8907, 0.3326], ["O", 0.9793, 0.2158, 0.4101], ["B", 0.4214, 0.5246, 0.3473], ["B", 0.736, 0.47, 0.4967], ["O", 0.987, 0.7481, 0.3911], ["O", 0.1819, 0.5865, 0.6751], ["O", 0.5892, 0.2114, 0.8953], ["O", 0.5085, 0.3515, 0.0083], ["O", 0.979, 0.5441, 0.342], ["O", 0.4301, 0.4968, 0.9017], ["O", 0.1654, 0.1608, 0.0679], ["Mg", 0.1544, 0.7012, 0.5764], ["O", 0.3021, 0.3208, 0.9136], ["B", 0.5791, 0.9857, 0.401], ["O", 0.7687, 0.2274, 0.3356], ["B", 0.124, 0.1278, 0.1567], ["B", 0.332, 0.8295, 0.0082], ["O", 0.3702, 0.2388, 0.2133], ["Mg", 0.8347, 0.276, 0.4609], ["Mg", 0.6481, 0.7087, 0.3793], ["O", 0.8244, 0.0996, 0.1473], ["O", 0.2698, 0.4615, 0.7914], ["B", 0.6738, 0.6395, 0.7875], ["O", 0.6271, 0.63, 0.6923], ["O", 0.1761, 0.421, 0.4192], ["B", 0.5741, 0.3558, 0.5455], ["B", 0.9634, 0.9676, 0.7473], ["O", 0.5237, 0.5782, 0.3795], ["B", 0.9507, 0.3465, 0.8277], ["B", 0.2344, 0.5735, 0.7606], ["B", 0.2156, 0.5375, 0.407], ["O", 0.682, 0.572, 0.4828], ["O", 0.2023, 0.1469, 0.8524], ["O", 0.196, 0.1301, 0.2423], ["O", 0.5173, 0.6623, 0.5446], ["B", 0.192, 0.9345, 0.3421], ["O", 0.6616, 0.9833, 0.0831], ["O", 0.3996, 0.916, 0.739], ["B", 0.3357, 0.4303, 0.8688], ["O", 0.6051, 0.5398, 0.9894], ["O", 0.1722, 0.2206, 0.4735], ["O", 0.9669, 0.8222, 0.9565], ["O", 0.9198, 0.274, 0.7405], ["O", 0.2618, 0.6642, 0.8346], ["B", 0.9962, 0.8156, 0.8594], ["O", 0.226, 0.8791, 0.256], ["O", 0.4235, 0.4319, 0.2779], ["O", 0.0905, 0.7627, 0.8302], ["B", 0.6162, 0.2211, 0.6809], ["O", 0.2668, 0.9757, 0.4169], ["O", 0.3238, 0.2881, 0.3778], ["B", 0.9396, 0.9134, 0.0166], ["O", 0.0803, 0.9348, 0.3629], ["Mg", 0.2113, 0.9643, 0.5659], ["O", 0.7751, 0.5908, 0.8077], ["O", 0.6183, 0.1028, 0.3989], ["B", 0.9795, 0.5669, 0.2413], ["O", 0.2132, 0.0497, 0.6917], ["O", 0.4552, 0.7299, 0.7017], ["O", 0.8257, 0.9819, 0.336], ["O", 0.3292, 0.8451, 0.1109]]}, "notes_on_the_results": {"known_limit": "Against 12 measured cases on GaN and SiC, ten of this method's conduction edges were within about 0.8 eV, as often high as low. MgO's was about 3 eV too low, and that of an oxide of Al and Ti 1.5 eV too high. So a change in the barrier for electrons between insulators was no better than predicting none. "}, "run_times": ["r²SCAN and HSE06 on the channel's crystal in our DFT code (8 atoms): 8 s on 16 vCPUs (Intel Xeon).", "melt, quench and vibrations of the glass with PET-MAD, 6 runs (132 atoms): 3,527 to 3,620 s each on 4 vCPUs (AMD EPYC).", "r²SCAN relaxation of the glass in our DFT code, 6 runs (132 atoms): 134 to 739 s each on 16 vCPUs (AMD EPYC, Intel Xeon).", "levels of the glass in our DFT code, once with HSE06 and twice with dielectric-dependent PBE0, 6 runs (132 atoms): 233 to 580 s each on 16 vCPUs (AMD EPYC, Intel Xeon).", "melt and quench of the insulator on the channel with PET-MAD, 10 runs (300 atoms): 904 to 1,812 s each on 16 vCPUs (AMD EPYC, Intel Xeon).", "r²SCAN relaxation of the stack in our DFT code, 10 runs (396 atoms): 189 to 757 s each on 16 vCPUs (AMD EPYC, Intel Xeon)."]}